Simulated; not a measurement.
{"formula": "Mg3PdAu12", "space_group": "P4/mmm", "property": "relaxed structure and formation energy", "method": {"name": "r²SCAN", "program": "dft", "known_error": "On alloys and other crystals with few anions or none in our tests, it missed measured formation enthalpies by 0.05 eV per atom and volumes by 1.5% on average. Its competing phases and elements may have used any of our builds. Put on one zero, their energies agreed within 0.13 meV per atom in nine of ten, but about one magnetic run in fifty ended in another state."}, "notes": ["A learned potential took the relaxation's first steps, and DFT finished it. No distortion of lower symmetry was looked for, except any that an order of spins or orbitals brings, so the crystal may be unstable against one.", "The values with spin–orbit coupling rest on a further run, with no atom moved. All the others leave it out.", "The hull is built from a list of measured and predicted phases of these elements, in the same method. Most of those were relaxed by a learned potential and then loosely by DFT, which in a few left the potential's cell as it was.", "In our tests the cohesive energies of 22 transition metals missed by 0.4 eV per atom on average, and a compound carries its elements' errors in proportion.", "The states at the Fermi level are averaged over about 0.1 eV.", "A label such as Mg1 counts that element's sites, in the structure's order.", "The formation energy is relative to hcp Mg, fcc Pd (ferromagnetic in r²SCAN, unlike the real metal; the moments lower that metal by about 10 meV per Pd atom) and fcc Au.", "Our list of phases has no other structure of this formula, so none was compared."], "structure": {"cell": {"a": 4.116, "c": 16.208}, "sites": [["Mg", "1a", 0, 0, 0], ["Mg", "2g", 0, 0, 0.2539], ["Pd", "1b", 0, 0, 0.5], ["Au", "1c", 0.5, 0.5, 0], ["Au", "1d", 0.5, 0.5, 0.5], ["Au", "2h", 0.5, 0.5, 0.2511], ["Au", "4i", 0, 0.5, 0.1258], ["Au", "4i", 0, 0.5, 0.376]], "relaxed_in": "r²SCAN", "before_relaxation": {"source": "a calculated one from the Alexandria database", "space_group": "P4/mmm", "cell": {"a": 4.161, "c": 16.35}, "sites": [["Mg", "1a", 0, 0, 0], ["Mg", "2g", 0, 0, 0.2545], ["Pd", "1b", 0, 0, 0.5], ["Au", "1c", 0.5, 0.5, 0], ["Au", "1d", 0.5, 0.5, 0.5], ["Au", "2h", 0.5, 0.5, 0.2512], ["Au", "4i", 0, 0.5, 0.126], ["Au", "4i", 0, 0.5, 0.3762]]}}, "values": {"formation_energy_eV_per_atom": -0.319, "energy_above_hull_meV_per_atom": 24, "cohesive_energy_eV_per_atom": 3.46, "band_gap_eV": 0.0, "states_at_fermi_level_per_eV_per_atom": 0.28, "unenhanced_sommerfeld_coefficient_mJ_per_K2_per_mol_of_atoms": 0.66, "density_g_per_cm3": 15.38, "volume_Å3_per_atom": 17.16, "magnetic_order": "none", "formation_energy_with_spin_orbit_eV_per_atom": -0.328, "band_gap_with_spin_orbit_eV": 0.0, "states_at_fermi_level_with_spin_orbit_per_eV_per_atom": 0.29, "dimensions_of_bonding": 3, "is_polar": false, "nearest_neighbours_Å": {"Mg–Au": 2.86, "Au–Au": 2.88, "Pd–Au": 2.88}, "neighbours": {"Mg1 and Mg2": "12 Au at 2.86 to 2.92 Å [cuboctahedron]", "Pd": "12 Au (8 at 2.88 and 4 at 2.91 Å) [cuboctahedron]", "Au1, Au3 and Au4": "8 Au at 2.89 to 2.91 Å and 4 Mg at 2.90 to 2.92 Å [cuboctahedron]", "Au2": "8 Au at 2.88 Å and 4 Pd at 2.91 Å [cuboctahedron]", "Au5": "2 Mg at 2.86 Å, 2 Pd at 2.88 Å and 8 Au (2 at 2.88, 2 at 2.89 and 4 at 2.91 Å) [cuboctahedron]"}, "shortest_distances_of_other_pairs_Å": {"Mg–Pd": 3.99}, "lowest_mixture_of_other_formulas": [{"formula": "Mg2Au9", "space_group": "C2/m", "share_of_atoms": 0.625, "formation_energy_eV_per_atom": -0.304, "structure_is_by_analogy": true}, {"formula": "MgPdAu2", "space_group": "P4/mmm", "share_of_atoms": 0.25, "formation_energy_eV_per_atom": -0.536, "structure_is_from": "Alexandria"}, {"formula": "MgAu10", "space_group": "C2/m", "share_of_atoms": 0.125, "formation_energy_eV_per_atom": -0.155, "structure_is_by_analogy": true}], "energy_above_that_mixture_meV_per_atom": 24}, "notes_on_the_results": {"notes": ["The relaxed crystal is itself among the listed phases, one from Alexandria.", "No lower state came from starting with parallel spins."]}, "run_times": {"relaxation_and_ground_state": ["The learned potential PET-MAD, first guess at the structure, which DFT may not use (16 atoms): 10 s on 4 vCPUs (AMD EPYC).", "r²SCAN single point, 4 runs (16 atoms): from 16 s (144 k-points, light settings) to 27 s (144 k-points, spin-polarised, light settings) on 4 vCPUs (Intel Xeon), summing to 88 s.", "r²SCAN single point (16 atoms, 768 k-points): 63 s on 16 vCPUs (Intel Xeon).", "r²SCAN relaxation (16 atoms, 243 k-points, 6 steps): 15 s on 16 vCPUs (Intel Xeon).", "r²SCAN single point with band energies (16 atoms, 196 k-points, bands at 102 k-points): 10 s on 16 vCPUs (AMD EPYC).", "r²SCAN single point with density of states (16 atoms, 98 k-points, 784-point k-mesh for the density of states): 9 s on 16 vCPUs (AMD EPYC).", "r²SCAN+SOC single point with density of states (16 atoms, 98 k-points, 784-point k-mesh for the density of states): 34 s on 16 vCPUs (AMD EPYC).", "Together these used 41 vCPU-minutes."]}}